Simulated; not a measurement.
{"material": "amorphous SiO₂/largely crystalline HfO₂ with an oxide layer of 75% Sr and 25% Tc", "family": "dipole layers between amorphous silica and largely crystalline hafnia", "design": {"dopant": "Tc", "codopant": "Sr", "share": 75}, "added_cations_1e14_per_cm2": {"Sr": 5.44, "Tc": 1.81}, "method": "Learned potentials made this structure. NEP89 quenched the two films, and PET-MAD relaxed them, and then, with every mass set to 25 u, melted the middle of the stack at 5000 K, held it at 3200 K for 4.5 ps, cooled it to 1400 K in 9 ps and then to 100 K, and relaxed it. r²SCAN at 500 eV (PAW, Γ point, dipole correction) then relaxed it for up to 12 steps, towards 0.12 eV/Å. Atoms tagged 0 stayed where the potentials put them, and those tagged 2 moved as one body. The undoped stacks' and crystalline oxides' values were calculated beforehand in the DFT code, with the same PAW files. A threshold shift is the vacuum step of a blank, which is the same stack with a layer of HfO₂, less this stack's. In trials with Tc alone, no chain of bonds joined the silica to the hafnia in 8 of 11 cells. The shift of such a cell is that of two separate faces with the oxide between them, and not of a bonded gate stack.", "check_against_measurements": "This method missed its check: for six elements, differences between mean shifts were 0.32 V off, where 0.25 was allowed and predicting no change gives 0.44. That supports a large change's direction, and not its size. The other quantities are unchecked. Measured with Sr alone, in other stacks: the most negative of five caps of unknown dose (Kirsch et al., Applied Physics Letters, 2008), whose shifts were 0.25 to 0.6 V in size (Sivasubramani et al., VLSI Symposium 2007). No measured shift was compared for Tc.", "limits": "There is no silicon channel, gate metal or fixed charge, and the layer was put at the interface by hand. The potentials have no explicit long-range electrostatics. PET-MAD's energies favour large dipoles more than r²SCAN's do, so it probably exaggerates differences between layers. The slab's free faces can set its gap. The melt's height is fixed by an assumed volume for each oxide, which the added thickness mostly repeats.", "note": "This is one small glass. Its step scatters from glass to glass by 0.6 to 1.2 V, depending on the layer, so only the mean of many is a prediction. A state's shares are as the DFT code divides it among the atoms, and another division would give other shares.", "zero_of_the_shifts": "The blank only adds HfO₂ to HfO₂, which should shift nothing, yet its vacuum step lies 0.26 ± 0.05 V from that of the stack with no layer, for an unknown cause. So the zero of these shifts is unsure by about that much, and those from the blank were mostly more negative than the measured ones.", "threshold_shift_of_all_cells_V": {"mean": -0.883, "standard_error": 0.09, "cells": 110, "mean_from_the_stack_with_no_layer": -0.602}, "r2SCAN": {"vacuum_step_hafnia_less_silica_eV": -1.726, "slab_gap_eV": 1.732, "highest_filled_state_shares": {"O": 0.94, "Si": 0.04, "Hf": 0.0, "Tc": 0.0, "Sr": 0.02}, "lowest_empty_state_shares": {"O": 0.5, "Si": 0.0, "Hf": 0.01, "Tc": 0.49, "Sr": 0.01}, "threshold_shift_V": 0.206, "largest_force_left_eV_per_angstrom": 0.145, "dopants": {"Sr": {"effective_coordination_number": 5.03, "oxygen_bond_angstrom": 2.536, "share_of_its_oxygens_on_Si": 0.38, "share_of_its_oxygens_on_Hf": 0.5}, "Tc": {"effective_coordination_number": 3.95, "oxygen_bond_angstrom": 1.715, "share_of_its_oxygens_on_Si": 0.0, "share_of_its_oxygens_on_Hf": 0.12}}, "Si_O_Si_bridges": 44, "oxygens_on_one_Si": 8, "O_O_bonds": 0}, "structure_from_the_learned_potentials": {"cell_angstrom": [10.5, 10.5, 30.0], "elements": "O Si O Si O O O Si O O Si Si O O Si Si O Si O Si O O O O O O Si O O Si Si O Si O O O O O O O O O Si O Si Si Si Si O O O O O O O O Si Si O O O O Si Si O O Si O O O O Si O O Hf O Hf O O O O O O O Hf Hf O Hf O O O O O O O O O O O Hf O Hf O O O Hf Hf O Hf O Hf O O O O Hf O O O O O Hf Hf Hf O Hf O Hf O O O O O Hf Hf O Hf Hf Hf O Hf O Hf O Tc O O O O Sr Sr Sr O Sr O Sr O O O O O Sr O Tc O", "tags": "100110101110011100010110001110011100100000011001011110001000101100111110121121111111111222122111222222212111222122212121222111112221211222211122111111111111111111111", "positions_angstrom": [[6.659, 0.942, 12.432], [8.084, 5.656, 6.599], [2.458, 1.23, 7.795], [0.928, 1.712, 11.924], [4.121, 6.181, 9.93], [4.621, 7.228, 5.504], [2.564, 3.122, 9.813], [8.967, 0.831, 7.184], [3.915, 7.327, 12.251], [5.904, 8.262, 10.655], [3.183, 3.419, 11.307], [7.81, 8.662, 6.801], [7.625, 8.585, 8.434], [8.481, 7.226, 10.493], [3.119, 6.371, 11.196], [6.622, 9.224, 9.558], [8.011, 5.58, 8.228], [2.859, 3.557, 5.766], [8.404, 7.239, 6.272], [9.148, 8.229, 11.594], [5.014, 1.647, 7.242], [10.07, 7.458, 12.637], [0.052, 3.112, 11.953], [6.356, 9.006, 6.169], [0.539, 3.223, 7.964], [4.599, 8.04, 7.968], [7.119, 1.306, 10.905], [9.074, 4.735, 10.48], [6.357, 6.53, 12.839], [5.016, 5.669, 5.918], [3.93, 6.607, 8.394], [7.537, 10.345, 10.327], [1.233, 7.397, 9.2], [2.655, 4.939, 11.75], [9.648, 1.973, 6.235], [4.716, 5.544, 7.496], [0.952, 0.912, 10.475], [10.43, 6.488, 8.952], [6.643, 5.344, 5.834], [5.637, 10.237, 8.757], [2.336, 6.854, 8.152], [2.965, 3.714, 7.378], [6.07, 1.26, 8.389], [8.383, 2.267, 10.979], [5.532, 7.747, 12.208], [10.417, 3.417, 6.445], [4.815, 8.59, 6.438], [8.736, 10.004, 15.71], [9.85, 0.458, 8.478], [9.939, 9.453, 10.905], [7.617, 10.378, 14.578], [1.729, 1.9, 15.604], [1.818, 7.221, 10.72], [3.967, 4.629, 5.171], [7.546, 1.38, 7.742], [0.984, 8.976, 9.043], [6.965, 9.998, 13.156], [3.644, 0.997, 6.653], [3.87, 9.921, 6.223], [9.304, 4.615, 6.214], [4.722, 3.402, 11.603], [1.226, 3.705, 5.463], [8.967, 6.01, 9.505], [9.036, 3.601, 11.622], [8.76, 9.914, 6.396], [3.258, 1.998, 5.407], [0.158, 10.23, 9.675], [5.602, 9.124, 13.123], [6.092, 1.986, 9.835], [8.313, 4.022, 13.011], [0.41, 0.831, 13.141], [2.073, 2.758, 8.33], [9.608, 2.108, 20.07], [3.177, 9.126, 23.007], [8.475, 1.655, 18.366], [8.469, 7.4, 21.001], [1.425, 8.012, 23.292], [1.246, 7.884, 21.251], [9.56, 4.909, 19.744], [8.985, 0.942, 16.488], [3.608, 0.402, 16.821], [9.577, 3.235, 17.788], [4.724, 2.916, 21.296], [4.583, 5.96, 20.405], [2.864, 1.463, 20.35], [3.29, 4.611, 20.881], [4.453, 0.26, 20.283], [10.175, 0.098, 24.395], [8.424, 4.196, 24.821], [4.923, 4.196, 24.829], [3.748, 3.449, 19.217], [8.427, 1.39, 24.77], [1.427, 9.45, 24.819], [5.313, 8.282, 21.257], [3.205, 0.075, 14.14], [1.67, 2.926, 21.165], [10.174, 9.126, 23.006], [8.424, 9.448, 24.821], [4.924, 6.639, 24.772], [3.176, 5.346, 24.397], [10.172, 1.349, 22.811], [3.177, 0.095, 24.398], [1.422, 6.64, 24.764], [8.338, 10.197, 21.437], [1.421, 1.392, 24.768], [10.059, 0.338, 20.852], [8.174, 4.837, 18.312], [6.85, 4.61, 20.09], [6.675, 0.096, 24.398], [3.177, 3.876, 23.006], [8.423, 2.76, 23.295], [7.008, 3.197, 17.849], [6.671, 3.877, 23.008], [3.177, 1.349, 22.815], [4.925, 9.447, 24.825], [0.39, 5.958, 16.559], [6.67, 6.6, 22.816], [1.652, 1.842, 18.735], [6.672, 9.128, 23.005], [1.555, 10.466, 20.582], [10.174, 6.598, 22.811], [8.424, 8.011, 23.295], [6.673, 5.345, 24.399], [10.39, 6.633, 20.585], [8.031, 8.911, 16.678], [8.427, 8.347, 18.496], [1.275, 4.686, 17.654], [6.484, 6.702, 20.552], [1.428, 4.198, 24.821], [3.176, 6.599, 22.814], [4.928, 1.39, 24.774], [3.745, 7.508, 17.956], [8.426, 6.637, 24.765], [0.65, 3.569, 19.212], [5.74, 3.093, 19.513], [10.176, 3.874, 23.006], [4.925, 8.009, 23.296], [1.426, 2.76, 23.294], [10.176, 5.346, 24.394], [10.289, 7.494, 18.713], [6.374, 10.196, 20.904], [9.427, 10.263, 18.895], [4.924, 2.759, 23.298], [6.673, 1.351, 22.814], [3.661, 7.221, 16.27], [6.849, 1.392, 19.675], [4.36, 5.732, 15.836], [4.488, 8.441, 15.478], [7.243, 6.653, 18.652], [8.579, 6.301, 14.068], [5.764, 4.172, 13.403], [10.055, 2.755, 14.681], [8.016, 8.941, 12.522], [1.178, 9.068, 13.423], [1.532, 5.303, 20.282], [0.942, 10.485, 17.366], [6.822, 9.051, 19.407], [4.52, 2.429, 15.002], [10.196, 9.439, 15.339], [1.915, 7.35, 15.851], [8.888, 5.904, 16.756], [3.223, 8.498, 20.201], [0.143, 5.094, 14.905], [3.32, 1.258, 15.359], [2.426, 2.286, 12.223]]}, "structure_after_r2SCAN": {"cell_angstrom": [10.5, 10.5, 30.0], "elements": "O Si O Si O O O Si O O Si Si O O Si Si O Si O Si O O O O O O Si O O Si Si O Si O O O O O O O O O Si O Si Si Si Si O O O O O O O O Si Si O O O O Si Si O O Si O O O O Si O O Hf O Hf O O O O O O O Hf Hf O Hf O O O O O O O O O O O Hf O Hf O O O Hf Hf O Hf O Hf O O O O Hf O O O O O Hf Hf Hf O Hf O Hf O O O O O Hf Hf O Hf Hf Hf O Hf O Hf O Tc O O O O Sr Sr Sr O Sr O Sr O O O O O Sr O Tc O", "tags": "100110101110011100010110001110011100100000011001011110001000101100111110121121111111111222122111222222212111222122212121222111112221211222211122111111111111111111111", "positions_angstrom": [[6.669, 0.9, 12.452], [8.084, 5.656, 6.599], [2.458, 1.23, 7.795], [0.928, 1.739, 11.906], [4.114, 6.148, 9.92], [4.621, 7.228, 5.504], [2.553, 3.112, 9.813], [8.967, 0.831, 7.184], [3.92, 7.289, 12.237], [5.888, 8.25, 10.63], [3.186, 3.411, 11.303], [7.81, 8.662, 6.801], [7.625, 8.585, 8.434], [8.426, 7.225, 10.436], [3.119, 6.344, 11.186], [6.62, 9.224, 9.555], [8.011, 5.58, 8.228], [2.859, 3.557, 5.766], [8.404, 7.239, 6.272], [9.113, 8.188, 11.545], [5.014, 1.647, 7.242], [10.069, 7.389, 12.518], [0.089, 3.151, 11.874], [6.356, 9.006, 6.169], [0.539, 3.223, 7.964], [4.599, 8.04, 7.968], [7.114, 1.294, 10.924], [9.05, 4.734, 10.474], [6.381, 6.517, 12.812], [5.016, 5.669, 5.918], [3.93, 6.607, 8.394], [7.54, 10.341, 10.327], [1.234, 7.395, 9.197], [2.634, 4.923, 11.746], [9.648, 1.973, 6.235], [4.716, 5.544, 7.496], [0.962, 0.878, 10.488], [10.43, 6.488, 8.952], [6.643, 5.344, 5.834], [5.637, 10.237, 8.757], [2.336, 6.854, 8.152], [2.965, 3.714, 7.378], [6.07, 1.26, 8.389], [8.359, 2.279, 11.036], [5.533, 7.714, 12.18], [10.417, 3.417, 6.445], [4.815, 8.59, 6.438], [8.813, 9.679, 15.536], [9.85, 0.458, 8.478], [9.926, 9.435, 10.895], [7.572, 10.193, 14.601], [1.812, 1.77, 15.554], [1.833, 7.228, 10.714], [3.967, 4.629, 5.171], [7.546, 1.38, 7.742], [0.984, 8.976, 9.043], [6.946, 9.934, 13.139], [3.644, 0.997, 6.653], [3.87, 9.921, 6.223], [9.304, 4.615, 6.214], [4.728, 3.417, 11.574], [1.226, 3.705, 5.463], [8.961, 6.003, 9.497], [9.051, 3.617, 11.633], [8.76, 9.914, 6.396], [3.258, 1.998, 5.407], [0.149, 10.224, 9.669], [5.573, 9.09, 13.086], [6.099, 1.974, 9.842], [8.398, 4.044, 13.052], [0.384, 0.894, 13.133], [2.073, 2.758, 8.33], [9.676, 1.62, 19.972], [3.239, 8.664, 22.829], [8.5, 1.174, 18.322], [8.509, 6.985, 20.854], [1.486, 7.55, 23.114], [1.297, 7.44, 21.06], [9.582, 4.461, 19.642], [9.058, 0.488, 16.484], [3.747, 0.272, 16.696], [9.565, 2.769, 17.716], [4.741, 2.463, 21.118], [4.633, 5.47, 20.314], [2.93, 1.018, 20.192], [3.301, 4.152, 20.741], [4.522, -0.164, 20.062], [10.237, -0.363, 24.217], [8.486, 3.734, 24.643], [4.985, 3.734, 24.651], [3.718, 3.017, 19.058], [8.488, 0.928, 24.592], [1.489, 8.988, 24.641], [5.473, 7.836, 20.985], [3.188, -0.074, 14.044], [1.723, 2.491, 21.006], [10.236, 8.664, 22.828], [8.486, 8.986, 24.643], [4.986, 6.177, 24.594], [3.238, 4.884, 24.219], [10.234, 0.887, 22.633], [3.239, -0.367, 24.22], [1.484, 6.178, 24.586], [8.41, 9.725, 21.25], [1.483, 0.93, 24.59], [10.166, -0.167, 20.698], [8.206, 4.365, 18.192], [6.884, 4.131, 19.93], [6.737, -0.365, 24.22], [3.239, 3.414, 22.828], [8.485, 2.298, 23.117], [7.015, 2.742, 17.7], [6.733, 3.415, 22.83], [3.238, 0.887, 22.637], [4.987, 8.985, 24.647], [0.442, 5.775, 16.674], [6.731, 6.138, 22.638], [1.658, 1.372, 18.594], [6.734, 8.666, 22.827], [1.675, 10.014, 20.503], [10.236, 6.136, 22.633], [8.485, 7.55, 23.117], [6.735, 4.883, 24.221], [10.424, 6.189, 20.425], [8.28, 8.362, 16.375], [8.449, 7.956, 18.294], [1.218, 4.243, 17.484], [6.545, 6.122, 20.461], [1.49, 3.736, 24.643], [3.238, 6.137, 22.636], [4.99, 0.928, 24.596], [4.379, 7.002, 17.911], [8.488, 6.175, 24.587], [0.682, 3.107, 19.068], [5.726, 2.653, 19.313], [10.238, 3.412, 22.828], [4.987, 7.547, 23.118], [1.488, 2.298, 23.116], [10.238, 4.884, 24.216], [10.325, 7.014, 18.51], [6.467, 9.768, 20.682], [9.593, 9.772, 18.77], [4.986, 2.297, 23.12], [6.735, 0.889, 22.636], [3.837, 6.979, 16.29], [6.913, 1.077, 19.668], [4.3, 5.534, 15.506], [4.536, 8.264, 15.483], [7.305, 6.273, 18.581], [8.689, 6.35, 14.125], [5.809, 4.178, 13.373], [10.23, 2.884, 14.691], [8.004, 8.899, 12.487], [1.192, 9.092, 13.051], [1.561, 4.867, 20.107], [0.988, 10.124, 17.094], [6.958, 9.015, 18.964], [4.568, 2.295, 14.857], [10.265, 9.226, 15.016], [2.064, 7.254, 16.371], [8.922, 5.402, 16.662], [3.307, 8.057, 20.026], [0.332, 5.265, 14.856], [3.386, 1.118, 15.249], [2.436, 2.275, 12.218]]}, "run_times": ["melt and quench of 2 cells with the learned potential PET-MAD, 64 runs (165 atoms): 2,570 to 5,866 s each on 4 vCPUs (AMD EPYC, Intel Xeon).", "r²SCAN relaxation, 127 runs (165 atoms): 171 to 1,228 s each on 16 vCPUs (AMD EPYC, Intel Xeon).", "HSE06 single point, 4 runs (165 atoms): 699 to 2,235 s each on 16 vCPUs (AMD EPYC, Intel Xeon)."]}